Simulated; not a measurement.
{"film": "ZrAl3", "face": "D0₂₃-ZrAl₃(110)", "precursor": "ZrF4", "co_reactants": ["Al(CH3)3"], "about": "A calculated cycle of thermal atomic layer deposition (ALD), in growth on one face of the film itself, so it says nothing of nucleation on another material. Its values are calculated, and use a measurement only where they say so. The precursor and the process may never have been tried, and volatility wasn't calculated. * marks an adsorbed species, (g) a gas and (s) a solid. Formulas show which atoms are joined, and no multiple bonds.", "caveat": "In rev-vdW-DF2's tests of this slab with Cl, CO and an adatom, a finer k-mesh than the energies' moved an energy of adsorption by up to 0.03 eV (1.9%), a wider cell (where the site was the same) by 0.01 eV (0.7%), and more held layers by 0.05 eV (3.6%), where the percentages are of those energies' mean size. The film is taken to be this form of the crystal, though it may grow in another, or be amorphous.", "series": ["Thermal ALD on D0₂₃-ZrAl₃(110) with Al(CH3)3, in which the metal's precursor changes", "Thermal ALD on D0₂₃-ZrAl₃(110) from ZrF4, in which the co-reactant changes", "Thermal ALD from ZrF4 and Al(CH3)3, in which the film or its face changes"], "conditions": "Single ZrF4 units are in equilibrium with larger molecules, which are taken to land as such units with no barrier. Single Al(CH3)3 units are in equilibrium with larger molecules, which are taken to land as such units with no barrier.", "method": {"slab": "The slab was cut from the crystal at rev-vdW-DF2's lattice (a = 4.007, c = 17.296 Å), and is 8.6 Å thick, with its lowest 57% of atoms held and Al outermost. In rev-vdW-DF2 it had the lowest surface energy of 26 endings of 5 low-index faces that aren't polar, each in its smallest cell, at chemical potentials midway between those of the film's equilibria with its two neighbouring solids.", "dft": "Plane-wave PAW DFT in our DFT code. Each adsorbed fragment and each step was calculated alone on a slab about 11 to 14 Å wide. Learned potentials proposed poses and paths, and rev-vdW-DF2 gave the structures and the adsorbates' harmonic vibrations. r²SCAN+rVV10, optB88-vdW and RPBE are single points on those. optB88-vdW is close kin to rev-vdW-DF2, so their agreement shows little. RPBE has no dispersion, and can leave a molecule unbound on those structures, which acts as a false barrier to its landing, so its kinetics means little for bulky precursors.", "network": "The steps were listed by rule: the loss of each ligand, the scissions of small fragments, chosen transfers of H and of ligands, and the ways to volatile products. A step outside that list may be faster. A metal complex or silane that any of our cycles doses is taken only in the pose in which it lands, even where a step makes it on the face. Some have a form that is lower by 0.2 to about 2 eV, so such a step can be far too slow. No step here joins C* to C2*, which can matter. The co-reactant by itself runs on all this cycle's steps, which depend on the precursor's ligands, so its own deposit, and whether growth counts as self-limited, can differ greatly between cycles on one face.", "rates": "Harmonic transition-state theory, on the adsorbates' own modes less a saddle's lowest, with those under 50 cm⁻¹ raised to that, and ideal gases with their full entropy. There's no tunnelling, and equivalent paths count once. Diffusion and a molecule's landing in its adsorbed state are assumed to have no barrier. An atom joins or leaves a solid, with no barrier, as a bare adatom. On a flat face a lone one usually lies well above the solid, so the last ligand may leave more easily at a real step or island. A metal atom can also do so with one of the face's O, as at a kink, and in a further run with one halogen. Either can give etching, which may or may not be real. Where DFT's layers of a compound film's own elements, or of Al or Zn, gather into islands, atoms also pass straight between those and the solids, which can speed etching as well as growth, though a step's values are a lone adatom's. Other atoms first have to leave theirs.", "simulation": "Our own mean-field rate equations, with 15 sites a nm² and nothing fitted to measurements, ran from the clean face for up to 100 cycles. Residues can go on building up for thousands, so even a growth that isn't marked as still changing may later fall, or stop. By-products never return, one with a metal, Si or B but no C or H leaves no faster than its vapour pressure in that functional allows (where it isn't also a reactant, and the calculated solids and 100 Pa of O2 can make it up; RPBE's is often many powers of ten above the others', and can give false etching), and the face keeps its structure. In a cycle, residues stay on top and block the face, and a solid that their chemical potentials favour is only noted. The precursor was also run by itself, on the steps that all its cycles on this face share, and once more with its metal's carbides, nitrides, oxides and phosphides free to grow and one atomic layer of the film within reach. Any carbon of its own can also become graphite, with no barrier, in a third such run, and in no other. In those three its own O, and its N except on a nitride, are crowded as its other fragments are. No other solid has a surface of its own, so the model can miss the growth of an oxide that ends a real window. The cycles ended sooner only where they repeated exactly, or were very slow to integrate. Any others are marked as still changing if their deposit varied by over 5% plus 0.005 atoms a nm² in the last 30, unless they swing. A swing's mean can depend on the time steps. The metal and each calculated compound of the film's two elements can grow, with no barrier to nucleation or to mixing, though a bare metal atom reaches a compound only through its pure solid, and one atomic layer of the earlier film can react in each cycle, or in the whole of a reactant's run by itself. Many windows rest on that depth. Bare foreign adatoms that are under 1e-20 a site name no solid, unless the face also holds islands of them, or bare carbon chains.", "crowding": "A fragment's binding weakens as in DFT's layers of it, or of one with the same two or more atoms other than H, and steeply beyond the densest, which a small cell can make too sharp for a large ligand. Any other, and NH3, is raised by the layer's spreading pressure times its van der Waals footprint, and if it's volatile by at most its binding. Any attraction in DFT's layers is left out, unless single atoms gather into islands. A gas with a calculated vapour pressure counts as volatile above 1e-4 Pa, a sharp switch that can itself start or stop the growth. Only this cycle's own layers lend their curves, so another cycle on this face may crowd the same fragment differently. A molecule that may lie on top of the layer takes almost no room, so one that evaporates slowly can pile up past a layer. A metal complex's saddle is raised as its reactants are, and any other by the mean of its two sides. There are no hydrogen bonds between unlike species, so NH3 and H2O are hindered too much. In 5678 of our rev-vdW-DF2 calculations of a fragment or a saddle in a layer of another, made after this rule was chosen, the mean rise was 0.52 eV, and 0.80 eV by this rule, whose mean error was 0.50 eV (77% of the rises' mean size). 40% of those layers were of O, CO, Cl or F, and 75% on pure metals. A full layer can jam, since a step's products need their whole size in it, which can give a false lack of growth. Growth can be very sensitive to those sizes: making one residue 7% smaller cut one cycle's a hundredfold, and giving fragments that differ only in H their own sizes, in place of one, moved some onsets by over 200 K, in several functionals alike. The model also assumes that H crowds only H, that bare metal atoms crowd only each other, that a co-reactant's own O, N, halogen, Si, B, Al or Zn species crowd only each other (but for O beside a halide or oxide precursor), and that all the rest crowd each other. In DFT's layers those groups do crowd each other. The assumption stands in for a real layer's defects and for reactions on top of it, so the groups' amounts can add up to more than a real face holds. One further run has a single group."}, "checks_against_measurements": ["This model missed our pass mark against published processes (70% of each outcome right, and temperatures within 50 K, better than guessing their median and 75% in order). So did an earlier version, whose cases guided its changes. It ran at its own doses, on flat faces, and is fitted to no case, but wasn't built blind to any. Growth counted, self-limited or not, at any temperature that the paper tried, unless one foreign solid stayed favoured. The figures are rev-vdW-DF2's. Its new cases are too few for a pass. Of 6 processes that grew the metal, it grew it in 3, but all of those are just old cases with one more dose. In 6 that grew an oxide or a nitride, it grew no metal, but nothing else either. For 7 precursors, its temperatures of decomposition were a mean 219 K from the published ones (42% of the absolute temperature; +162 K with its sign), or 120 K (23%; +40 K) if their carbon can become graphite, against 85 K for guessing their median. Many of the published ones are only upper bounds, and one is disputed. On the old cases, which are no test of the changes, it grew the metal in 19 of the 24 that did (RPBE in 4, and rev-vdW-DF2 in 2 if every adsorbate crowds every other), and wrongly in 3 of the 11 that didn't. It was off by 78 K (16%; +58 K) in 18 lowest reported temperatures of growth, against 47 K for guessing, and by 267 K (50%; +255 K) in 8 of decomposition, or 126 K (24%; +37 K) with graphite, against 86 K. Temperatures outside 50 to 650 °C count as those ends, and without graphite 9 of the 15 precursors didn't decompose below 650 °C. Most of the processes that grew the metal burn the ligands of Ru, Rh or Ir, and none confirms the model's growth from a chloride, or of a silicide or an aluminide.", "The model also missed our pass mark on published processes for Co, Cu, Ni, Pt, W and four nitrides, with no silicide or aluminide among them. They were listed beforehand, but the model was then changed after runs on closely related cycles, and a few weren't calculated. In rev-vdW-DF2 it grew the metal in 13 of 15 that did (7 if every adsorbate crowds every other, and 4 in RPBE), though two of those were only a Cu precursor's own decomposition. The count stayed at 13 until more of nitrogen's steps were added, which made it 14, but that came after these results had been seen, so the gain is no test. It grew the metal in just 2 of 12 more that had been set aside as poorer tests. It grew a conducting nitride in 2 of 10 that did, and only from 450 °C. Of 28 that gave an oxide, another nitride or nothing, it wrongly grew the conductor in 11 (4 with that crowding), and nothing in 14. With O₂ or O₃ as the only co-reactant, all 12 processes of Co, Cu, Ni and W really gave oxides, but it gave the metal in 7. It was off by a mean 122 K (23% of the absolute temperature; +89 K with its sign) in 11 lowest reported temperatures of growth, most of all on the nitrides, against 79 K for guessing their median. In 11 temperatures of decomposition, many only bounds and none on Cu or Ni, it was off by 264 K (51%; +264 K), or 135 K (26%; +84 K) with graphite, against 66 K. Those figures count as 650 °C the 2 that didn't grow below that, and the 7 that didn't decompose (1 with graphite).", "Against the tabulated enthalpies of 26 whole reactions of 12 precursors (halides, carbonyls and RuO₄), for each molecule of precursor, the mean absolute error was 1.57 eV (47% of the mean size) in rev-vdW-DF2, 1.59 (47%) in r²SCAN+rVV10, 1.94 (57%) in optB88-vdW and 1.76 (52%) in RPBE. Every one was too far uphill in every method, so the methods' spread doesn't show this error. VASP repeated three of them in all but RPBE, and was a further 0.05 to 0.36 eV uphill (2% to 13% of the error). In rev-vdW-DF2, 93 differences between them of over 0.3 eV (5.1 on average) were 15% off, and 95% had the right sign. So rev-vdW-DF2 missed our pass mark (0.5 eV and 15%). For 3 that burn two precursors' ligands, the mean absolute error was 5.53 eV (8.9% of the mean size) in rev-vdW-DF2, 4.46 (7.1%) in r²SCAN+rVV10, 5.67 (9.1%) in optB88-vdW and 4.88 (7.8%) in RPBE. So rev-vdW-DF2 missed our pass mark (the same).", "Against 15 barriers of small molecules on Ru, Rh, Ir and NiAl, derived from measurements (three are those of functionals that match molecular beams, one of them RPBE), the mean absolute error was 0.41 eV (46% of the mean size) in rev-vdW-DF2, 0.50 (55%) in r²SCAN+rVV10, 0.35 (39%) in optB88-vdW and 0.16 (18%) in RPBE. On average rev-vdW-DF2 put the 7 from the gas 0.56 eV (77%) too low, the 5 splittings on the surface 0.29 eV (31%) too low and the 3 recombinations 0.28 eV (22%) too high. In rev-vdW-DF2, 29 differences between them of over 0.2 eV (0.87 on average) were 58% off, and 86% had the right sign. So rev-vdW-DF2 missed our pass mark (0.2 eV and 25%, with differences under 50% off and 85% right in sign). RPBE met it. Trends between faces are barely tested. No measured case had a halogen, a precursor or a large ligand, or was on Mo or a silicide.", "Against 9 binding energies of H, O and small molecules on Ru, Rh and Ir, derived from measurements, the mean absolute error was 0.33 eV (29% of the mean size) in rev-vdW-DF2, 0.49 (43%) in r²SCAN+rVV10, 0.33 (29%) in optB88-vdW and 0.29 (25%) in RPBE. In rev-vdW-DF2, all of them were too strong. RPBE's error is mostly that of NH₃ and two alkanes, which it binds too weakly or not at all. So rev-vdW-DF2 missed our pass mark (0.2 eV and 25%, with differences under 50% off and 85% right in sign). Trends between faces are barely tested. No measured case had a halogen, a precursor or a large ligand, or was on Mo or a compound."], "this_network": {"fragments": 38, "steps": {"with a saddle": 57, "with no saddle on their lowest proposed path": 1, "dropped, since a fragment of theirs falls apart by itself": 1}, "layers": 11}, "how_steps_are_given": "All are for the bare face, and count from reactants that lie apart, so crowding changes them. A rate is the constant times each reactant's coverage, and a landing's is for one site at its dose's pressure. The lists of fastest steps rank only scissions, chosen transfers and desorption, and not additions or most other reverse steps, which may be faster.", "cycle": {"simulation": "rev-vdW-DF2's at 300 °C", "outcome": "growth, with solid C favoured; the co-reactant by itself, from the clean face, goes on depositing its own metal", "its last cycle's balance for each Zr atom, to two figures, without traces but with side reactions, which an endless supply of gas can make huge": "8.2 Al(CH3)3(g) + ZrF4(g) → ZrAl3(s) + 1.6 Al(s) + 1.6 Al(CH3)2F(g) + 0.4 Al(CH3)F2(g) + 1.6 AlF(g) + 10 C2H2(g) + 21 H2(g) + 0.3 CH3(g) + 0.051 CH4(g)", "route": "One closed route along that cycle's net flows, for one unit of ZrAl3. Others run beside it, so its net reaction needn't be the balance.", "net": {"reaction": "7 Al(CH3)3(g) + ZrF4(g) → ZrAl3(s) + 4 Al(CH3)2F(g) + 13/2 C2H2(g) + 13 H2(g)", "electronic energy, and free energy at 200, 300 and 400 °C with each gas at 1 bar, in eV": {"rev-vdW-DF2": [19.23, 8.42, 6.67, 4.89], "r²SCAN+rVV10": [21.15, 10.34, 8.59, 6.81], "optB88-vdW": [19.42, 8.6, 6.86, 5.08], "RPBE": [19.46, 8.64, 6.89, 5.11]}}, "doses": [{"dose": "ZrF4", "sum": "ZrF4(g) + 13/3 Al* → ZrAl3(s) + 4/3 AlF3*", "steps": [{"step": "ZrF4(g) → ZrF4*", "rev-vdW-DF2": [-2.19, 0.0, 3.8, 3.8, 3.7], "r²SCAN+rVV10": [-2.58, 0.0, 3.5, 3.7, 3.7], "optB88-vdW": [-2.27, 0.0, 3.8, 3.8, 3.7], "RPBE": [-1.07, 0.0, 3.8, 3.8, 3.7]}, {"step": "ZrF4* → ZrF3* + F*", "rev-vdW-DF2": [0.73, 1.06, 2.7, 4.7, 6.1], "r²SCAN+rVV10": [0.76, 1.22, 1.0, 3.3, 4.9], "optB88-vdW": [0.75, 1.09, 2.4, 4.4, 5.8], "RPBE": [0.52, 0.83, 5.1, 6.7, 7.8], "bonds_at_the_saddle": "Zr–F 3.35 Å", "log10_prefactor": 14.0}, {"step": "ZrF3* → ZrF2* + F*", "rev-vdW-DF2": [-0.03, 0.7, 5.7, 7.0, 8.0], "r²SCAN+rVV10": [0.0, 0.81, 4.6, 6.1, 7.2], "optB88-vdW": [0.0, 0.69, 5.8, 7.1, 8.0], "RPBE": [-0.06, 0.63, 6.5, 7.7, 8.5], "bonds_at_the_saddle": "Zr–F 3.90 Å", "log10_prefactor": 13.2}, {"step": "ZrF2* → ZrF* + F*", "rev-vdW-DF2": [0.15, 0.91, 3.3, 5.0, 6.2], "r²SCAN+rVV10": [0.18, 1.05, 1.9, 3.8, 5.2], "optB88-vdW": [0.15, 0.88, 3.7, 5.3, 6.4], "RPBE": [0.12, 0.82, 4.3, 5.8, 6.9], "bonds_at_the_saddle": "Zr–F 3.91 Å", "log10_prefactor": 13.0}, {"step": "ZrF* → Zr* + F*", "rev-vdW-DF2": [0.7, 1.42, -2.9, -0.3, 1.6], "r²SCAN+rVV10": [0.66, 1.47, -3.5, -0.7, 1.2], "optB88-vdW": [0.7, 1.38, -2.5, 0.0, 1.8], "RPBE": [0.84, 1.51, -3.9, -1.1, 0.9], "bonds_at_the_saddle": "Zr–F 4.03 Å", "log10_prefactor": 12.2}, {"step": "Al* + F* → AlF*", "times": "4/3", "rev-vdW-DF2": [0.29, 0.55, 7.1, 8.1, 8.8], "r²SCAN+rVV10": [0.26, 0.7, 5.6, 6.8, 7.8], "optB88-vdW": [0.28, 0.52, 7.5, 8.4, 9.1], "RPBE": [0.17, 0.51, 7.6, 8.5, 9.2], "bonds_at_the_saddle": "Al–F 2.50 Å", "log10_prefactor": 13.0}, {"step": "AlF* + F* → AlF2*", "times": "4/3", "rev-vdW-DF2": [-0.34, 0.23, 10.4, 10.8, 11.1], "r²SCAN+rVV10": [-0.28, 0.37, 8.9, 9.6, 10.1], "optB88-vdW": [-0.37, 0.21, 10.6, 11.0, 11.3], "RPBE": [-0.29, 0.23, 10.5, 10.9, 11.2], "bonds_at_the_saddle": "Al–F 3.31 Å", "log10_prefactor": 12.9}, {"step": "AlF2* + F* → AlF3*", "times": "4/3", "rev-vdW-DF2": [-0.29, 0.24, 10.1, 10.6, 10.9], "r²SCAN+rVV10": [-0.36, 0.29, 9.7, 10.2, 10.6], "optB88-vdW": [-0.33, 0.22, 10.4, 10.8, 11.1], "RPBE": [-0.27, 0.21, 10.5, 10.9, 11.2], "bonds_at_the_saddle": "Al–F 3.13 Å", "log10_prefactor": 12.7}, {"step": "Zr* → Zr(s)", "reaction_energy_eV": {"rev-vdW-DF2": -0.55, "r²SCAN+rVV10": -0.43, "optB88-vdW": -0.56, "RPBE": -0.34}}, {"step": "1/3 Zr(s) + Al* → 1/3 ZrAl3(s)", "times": "3", "reaction_energy_eV": {"rev-vdW-DF2": -0.68, "r²SCAN+rVV10": -0.76, "optB88-vdW": -0.66, "RPBE": -0.64}}]}, {"dose": "Al(CH3)3", "sum": "7 Al(CH3)3(g) + 4/3 AlF3* → 4 Al(CH3)2F(g) + 13/3 Al* + 13/2 C2H2(g) + 13 H2(g)", "steps": [{"step": "Al(CH3)3(g) → Al(CH3)3*", "times": "7", "rev-vdW-DF2": [-1.23, 0.0, 5.0, 4.9, 4.9], "r²SCAN+rVV10": [-1.44, 0.0, 5.0, 4.9, 4.9], "optB88-vdW": [-1.17, 0.0, 5.0, 4.9, 4.9], "RPBE": [-0.35, 0.0, 2.8, 2.4, 2.1]}, {"step": "Al(CH3)3* → Al(CH3)2* + CH3*, with no saddle by assumption", "times": "7", "note": "Many starts of Al(CH3)3* fell apart as they relaxed on the learned potential PET-MAD, so the simulation lets it split and rejoin with no saddle, beside any path that has one. DFT didn't test that.", "reaction_energy_eV": {"rev-vdW-DF2": 0.03, "r²SCAN+rVV10": 0.13, "optB88-vdW": 0.02, "RPBE": -0.11}}, {"step": "Al(CH3)2* → Al(CH3)* + CH3*", "times": "7", "rev-vdW-DF2": [-0.11, 0.01, 12.6, 12.7, 12.7], "r²SCAN+rVV10": [-0.11, 0.04, 12.3, 12.4, 12.4], "optB88-vdW": [-0.12, 0.0, 12.7, 12.7, 12.7], "RPBE": [-0.23, 0.0, 12.7, 12.7, 12.7], "bonds_at_the_saddle": "Al–C 2.52 Å", "log10_prefactor": 12.7}, {"step": "AlF3* → AlF2* + F*", "times": "4/3", "rev-vdW-DF2": [0.29, 0.53, 7.6, 8.6, 9.3], "r²SCAN+rVV10": [0.36, 0.64, 6.5, 7.7, 8.5], "optB88-vdW": [0.33, 0.55, 7.5, 8.5, 9.2], "RPBE": [0.27, 0.47, 8.3, 9.2, 9.8], "bonds_at_the_saddle": "Al–F 3.13 Å", "log10_prefactor": 13.3}, {"step": "Al(CH3)* → Al* + CH3*", "times": "7", "rev-vdW-DF2": [0.13, 0.81, 3.8, 5.2, 6.2], "r²SCAN+rVV10": [0.23, 0.9, 2.8, 4.4, 5.5], "optB88-vdW": [0.11, 0.82, 3.6, 5.1, 6.1], "RPBE": [0.17, 0.91, 2.7, 4.3, 5.5], "bonds_at_the_saddle": "Al–C 2.36 Å", "log10_prefactor": 12.3}, {"step": "AlF2* + CH3* → Al(CH3)F2*", "times": "4/3", "rev-vdW-DF2": [-0.5, 0.0, 12.6, 12.5, 12.4], "r²SCAN+rVV10": [-0.61, 0.0, 13.0, 13.1, 13.1], "optB88-vdW": [-0.52, 0.0, 12.5, 12.4, 12.3], "RPBE": [-0.41, 0.04, 11.6, 11.6, 11.7], "bonds_at_the_saddle": "Al–C 2.38 Å", "log10_prefactor": 12.5}, {"step": "Al(CH3)F2* → Al(CH3)F* + F*", "times": "4/3", "rev-vdW-DF2": [0.23, 0.45, 8.7, 9.5, 10.1], "r²SCAN+rVV10": [0.29, 0.55, 7.6, 8.7, 9.4], "optB88-vdW": [0.27, 0.46, 8.5, 9.4, 10.0], "RPBE": [0.21, 0.39, 9.3, 10.0, 10.5], "bonds_at_the_saddle": "Al–F 3.25 Å", "log10_prefactor": 13.5}, {"step": "CH3* → CH2* + H*", "times": "13", "rev-vdW-DF2": [-0.19, 1.27, -0.1, 2.0, 3.5], "r²SCAN+rVV10": [-0.21, 1.28, -0.2, 1.9, 3.4], "optB88-vdW": [-0.19, 1.35, -0.9, 1.3, 2.9], "RPBE": [-0.04, 1.44, -1.8, 0.6, 2.3], "bonds_at_the_saddle": "C–H 1.62 Å", "log10_prefactor": 13.2}, {"step": "CH2* → CH* + H*", "times": "13", "rev-vdW-DF2": [0.4, 1.18, 2.0, 3.9, 5.3], "r²SCAN+rVV10": [0.32, 1.28, 0.9, 3.1, 4.6], "optB88-vdW": [0.4, 1.22, 1.6, 3.6, 5.0], "RPBE": [0.58, 1.36, 0.1, 2.4, 4.0], "bonds_at_the_saddle": "C–H 1.75 Å", "log10_prefactor": 14.3}, {"step": "2 CH* → C2H2*", "times": "13/2", "rev-vdW-DF2": [-0.13, 0.97, 2.0, 3.8, 5.0], "r²SCAN+rVV10": [-0.02, 1.27, -1.2, 1.1, 2.8], "optB88-vdW": [-0.02, 1.03, 1.3, 3.3, 4.6], "RPBE": [-0.18, 0.96, 2.1, 3.9, 5.1], "bonds_at_the_saddle": "C–C 2.19 Å", "log10_prefactor": 12.3}, {"step": "C2H2* → C2H2(g)", "times": "13/2", "rev-vdW-DF2": [2.53, 2.53, -9.3, -4.7, -1.4], "r²SCAN+rVV10": [2.78, 2.78, -12.0, -6.9, -3.3], "optB88-vdW": [2.47, 2.47, -8.7, -4.2, -1.0], "RPBE": [1.86, 1.86, -2.1, 1.2, 3.6], "log10_prefactor": 17.6}, {"step": "Al* + F* → AlF*", "times": "8/3", "values": "as above"}, {"step": "AlF* + CH3* → Al(CH3)F*", "times": "8/3", "rev-vdW-DF2": [-0.6, 0.0, 12.8, 12.6, 12.5], "r²SCAN+rVV10": [-0.61, 0.0, 12.6, 12.5, 12.4], "optB88-vdW": [-0.62, 0.0, 12.7, 12.5, 12.4], "RPBE": [-0.49, 0.03, 11.6, 11.7, 11.7], "bonds_at_the_saddle": "Al–C 2.55 Å", "log10_prefactor": 12.6}, {"step": "Al(CH3)F* + CH3* → Al(CH3)2F*", "times": "4", "rev-vdW-DF2": [0.02, 0.03, 11.1, 11.1, 11.2], "r²SCAN+rVV10": [-0.1, 0.0, 12.0, 11.9, 11.8], "optB88-vdW": [0.03, 0.03, 11.0, 11.1, 11.1], "RPBE": [0.15, 0.15, 9.8, 10.1, 10.2], "bonds_at_the_saddle": "Al–C 2.53 Å", "log10_prefactor": 11.3}, {"step": "Al(CH3)2F* → Al(CH3)2F(g)", "times": "4", "rev-vdW-DF2": [1.53, 1.53, 2.6, 5.3, 7.1], "r²SCAN+rVV10": [1.79, 1.79, -0.2, 3.0, 5.2], "optB88-vdW": [1.51, 1.51, 2.7, 5.4, 7.2], "RPBE": [0.78, 0.78, 10.6, 11.9, 12.8], "log10_prefactor": 18.7}, {"step": "2 H* → H2*", "times": "13", "note": "Its top is the highest of several saddles.", "rev-vdW-DF2": [0.5, 1.0, 2.9, 4.7, 6.0], "r²SCAN+rVV10": [0.6, 1.1, 1.8, 3.8, 5.2], "optB88-vdW": [0.48, 1.07, 2.1, 4.1, 5.5], "RPBE": [0.38, 1.03, 2.6, 4.5, 5.8], "bonds_at_the_saddle": "H–H 1.08 Å", "log10_prefactor": 13.5}, {"step": "H2* → H2(g)", "times": "13", "rev-vdW-DF2": [0.06, 0.06, 11.4, 11.4, 11.3], "r²SCAN+rVV10": [0.05, 0.05, 11.5, 11.4, 11.4], "optB88-vdW": [0.07, 0.07, 11.3, 11.3, 11.2], "RPBE": [-0.01, 0.0, 12.1, 11.9, 11.8], "log10_prefactor": 11.9}]}]}, "competing_reactions": {"fastest_steps_of_each_reactant_and_ligand": {"ZrF4*": [{"step": "ZrF4* + Al(CH3)2* → Al(CH3)2F* + ZrF3*", "rev-vdW-DF2": [0.46, 0.66, 5.9, 7.2, 8.0], "r²SCAN+rVV10": [0.43, 0.74, 5.1, 6.5, 7.5], "optB88-vdW": [0.44, 0.62, 6.4, 7.5, 8.3], "RPBE": [0.29, 0.6, 6.6, 7.7, 8.5], "bonds_at_the_saddle": "Zr–F 3.20 Å, Al–F 1.93 Å", "log10_prefactor": 13.0}, {"step": "ZrF4* → ZrF3* + F*", "values": "as above"}, {"step": "ZrF4* + Al* → ZrF3* + AlF*", "note": "Its top is the highest of several saddles.", "rev-vdW-DF2": [1.01, 1.27, -0.6, 1.7, 3.4], "r²SCAN+rVV10": [1.02, 1.37, -1.7, 0.9, 2.7], "optB88-vdW": [1.03, 1.26, -0.5, 1.8, 3.5], "RPBE": [0.69, 1.25, -0.4, 1.9, 3.6], "bonds_at_the_saddle": "Zr–F 3.41 Å, F–Al 1.69 Å", "log10_prefactor": 12.9}, {"step": "ZrF4* → ZrF4(g)", "rev-vdW-DF2": [2.19, 2.19, -4.8, -0.9, 1.8], "r²SCAN+rVV10": [2.58, 2.58, -9.0, -4.4, -1.2], "optB88-vdW": [2.27, 2.27, -5.7, -1.7, 1.1], "RPBE": [1.07, 1.07, 7.1, 8.9, 10.2], "log10_prefactor": 18.3}], "Al(CH3)3*": [{"step": "Al(CH3)3* → Al(CH3)2* + CH3*", "note": "In DFT further bonds parted beyond its top.", "rev-vdW-DF2": [0.03, 0.03, 12.6, 12.6, 12.7], "r²SCAN+rVV10": [0.13, 0.13, 12.4, 12.4, 12.5], "optB88-vdW": [0.02, 0.02, 12.6, 12.6, 12.7], "RPBE": [-0.11, 0.01, 12.7, 12.7, 12.7], "bonds_at_the_saddle": "Al–C 2.56 Å", "log10_prefactor": 12.9}, {"step": "Al(CH3)3* → Al(CH3)3(g)", "rev-vdW-DF2": [1.23, 1.23, 5.9, 8.0, 9.4], "r²SCAN+rVV10": [1.44, 1.44, 3.6, 6.1, 7.8], "optB88-vdW": [1.17, 1.17, 6.4, 8.4, 9.8], "RPBE": [0.35, 0.35, 13.0, 13.1, 13.1], "log10_prefactor": 18.8}, {"step": "Al(CH3)3* + ZrF4* → Al(CH3)3F* + ZrF3*", "rev-vdW-DF2": [0.99, 1.53, -2.6, 0.3, 2.3], "r²SCAN+rVV10": [1.08, 1.63, -3.7, -0.6, 1.5], "optB88-vdW": [0.87, 1.42, -1.4, 1.3, 3.1], "RPBE": [0.64, 1.38, -1.0, 1.6, 3.4], "bonds_at_the_saddle": "Zr–F 2.19 Å, Al–F 2.66 Å", "log10_prefactor": 13.7}], "CH3*": [{"step": "CH3* → CH2* + H*", "values": "as above"}, {"step": "CH3* → CH3(g)", "rev-vdW-DF2": [2.19, 2.19, -6.6, -2.8, -0.2], "r²SCAN+rVV10": [2.03, 2.03, -5.0, -1.5, 1.0], "optB88-vdW": [2.19, 2.19, -6.7, -2.8, -0.2], "RPBE": [1.84, 1.84, -3.0, 0.2, 2.4], "log10_prefactor": 16.4}]}, "the_precursor_alone": {"gases_given_off_less_taken_up_per_nm2": {"AlF(g)": 2.2, "ZrF4(g)": -0.69, "AlF3(g)": 0.093}, "left_on_each_nm2": {"F*": 0.26}, "one_of_its_routes": "6 ZrAl3(s) + ZrF4(g) → 7 ZrAl2(s) + 4 AlF(g)", "steps": [{"step": "ZrF4(g) → ZrF4*", "values": "as above"}, {"step": "ZrF4* → ZrF3* + F*", "values": "as above"}, {"step": "ZrF3* → ZrF2* + F*", "values": "as above"}, {"step": "ZrF2* → ZrF* + F*", "values": "as above"}, {"step": "ZrF* → Zr* + F*", "values": "as above"}, {"step": "Zr* → Zr(s)", "values": "as above"}, {"step": "ZrAl3(s) → ZrAl2(s) + Al*", "times": "6", "reaction_energy_eV": {"rev-vdW-DF2": 0.38, "r²SCAN+rVV10": 0.33, "optB88-vdW": 0.37, "RPBE": 0.32}}, {"step": "1/2 Zr(s) + Al* → 1/2 ZrAl2(s)", "times": "2", "reaction_energy_eV": {"rev-vdW-DF2": -0.83, "r²SCAN+rVV10": -0.98, "optB88-vdW": -0.8, "RPBE": -0.8}}, {"step": "Al* + F* → AlF*", "times": "4", "values": "as above"}, {"step": "AlF* → AlF(g)", "times": "4", "rev-vdW-DF2": [1.65, 1.65, -1.4, 1.5, 3.5], "r²SCAN+rVV10": [2.15, 2.15, -6.7, -2.9, -0.2], "optB88-vdW": [1.55, 1.55, -0.3, 2.4, 4.3], "RPBE": [1.51, 1.51, 0.1, 2.8, 4.6], "log10_prefactor": 16.0}]}, "by_thermodynamics": {"ZrF4": {"reaction": "10/3 ZrAl3(s) + ZrF4(g) → 13/3 ZrAl2(s) + 4/3 AlF3(s)", "electronic energy, and free energy at 200, 300 and 400 °C with each gas at 1 bar, in eV": {"rev-vdW-DF2": [-2.76, -1.52, -1.28, -1.04], "r²SCAN+rVV10": [-3.92, -2.67, -2.43, -2.2], "optB88-vdW": [-3.13, -1.89, -1.65, -1.41], "RPBE": [-1.26, -0.02, 0.22, 0.46]}}, "Al(CH3)3": {"reaction": "9/13 ZrAl3(s) + Al(CH3)3(g) → 10/13 Al4C3(s) + 9/13 ZrC(s) + 9/2 H2(g)", "electronic energy, and free energy at 200, 300 and 400 °C with each gas at 1 bar, in eV": {"rev-vdW-DF2": [0.05, -2.14, -2.42, -2.72], "r²SCAN+rVV10": [0.12, -2.06, -2.35, -2.65], "optB88-vdW": [-0.24, -2.43, -2.71, -3.01], "RPBE": [1.48, -0.71, -0.99, -1.29]}}}, "decomposition_in_the_gas": {"method": "Single points in Gaussian bases in our DFT code, on PBE0-D3(BJ) structures, for the single steps that a search with the learned potential OrbMol-v2 found likeliest. Saddles have transition-state theory's rates, and bonds that break without one a ceiling, from rejoining at every collision. Surfaces, chains and routes of several steps aren't counted, and can be far faster. Against 5 measured rates of silanes' and aluminium alkyls' eliminations at high pressure, the rates were off by a mean factor of 18.1 in ωB97M-V, 19.8 in PBE0-D3(BJ) and 86.0 in r²SCAN-D4. So ωB97M-V missed our pass mark (tenfold, with differences under 50% off and 85% right in sign). No transition metal's rate was checked, nor the slowing at low pressure. These rates aren't in the simulation.", "ZrF4": {"fastest_at_400_°C": "ZrF4 → ZrF3 + F", "doubts": ["Some of these results are doubtful; see the notes after them."], "log10 of a ceiling on the calculated channels' forward rate per second at 200, 300 and 400 °C": {"ωB97M-V": [-54.4, -41.9, -33.3], "PBE0-D3(BJ)": [-52.9, -40.7, -32.3], "r²SCAN-D4": [-54.2, -41.8, -33.2], "ωB97M(2)": [-54.0, -41.6, -33.0], "CCSD(T)": [-54.4, -41.8, -33.2]}, "notes_on_the_results": {"doubts": ["The splitting of Zr2F8 isn't counted as decomposition. The total lacks their reactions with each other, and the oligomers' own channels."]}}, "Al(CH3)3": {"fastest_at_400_°C": "Al(CH3)3 → Al(CH3)2 + CH3", "log10 of a ceiling on the calculated channels' forward rate per second at 200, 300 and 400 °C": {"ωB97M-V": [-21.6, -14.8, -9.9], "PBE0-D3(BJ)": [-18.9, -12.6, -8.1], "r²SCAN-D4": [-17.6, -11.4, -7.1], "ωB97M(2)": [-21.1, -14.3, -9.6], "CCSD(T)": [-20.3, -13.7, -9.0]}}}}, "simulated_growth": {"about": "Simulated every 25 °C. Growth is the metal's atoms a nm² in the last cycle, and counts from 0.15. That deposit may then still be changing, by tenfold or more. What one reactant deposits otherwise is named at about that share, and etching is a net loss of the metal. Such rates assume an endless supply of gas. Self-limited growth needn't be saturated, since the cycle may clear the residues that stop a reactant by itself. A window is where growth is self-limited, the metal's share of the deposit is within 9 at.% of the film's, the precursor doesn't go on depositing with its residues, and no foreign solid is named. One is named only if it's favoured at the end of every dose (in unlimited growth, of the precursor's), among the elements and the incomplete set of compounds, nearly all binary, that were calculated. The face also has to hold over one atom a nm² of each of its foreign elements, even if only in whole ligands, so a solid may be favoured within a window too. Of several, the one that gains most for each of its atoms is named, though another may be more stable. All four functionals put every checked deposition from a halide, a carbonyl or RuO4 too far uphill, by about half of its enthalpy's mean size, so a lack of growth, or etching, may be false even where they agree.", "doubt": "That rate is an upper bound, and the pressure can be several powers of ten off, so any etching, onset or end of growth there is unsure. In rev-vdW-DF2 ZrF4's dose is over 10,000 times its vapour pressure at 50 to 225 °C, so it would probably just condense there. The model doesn't let it, so any growth there may be false.", "rev-vdW-DF2": {"Zr in a cycle": [0, 0, 0, 0.029, 0.25, 1.4, 3.6], "Al in a cycle": [0, 0, 0.021, 0.1, 1.2, 10, 100], "Zr from the precursor alone": [0, 0, 0, 0, 0, 0, 0], "atoms from Al(CH3)3 alone, in one dose after a long exposure of the clean face": [0, 0, 0, 0.084, 1.4, 15, 110], "still_changing_in_the_last_cycle": "200 to 250 °C", "where_the_film_loses_almost_only_Al,_which_can't_last": "50 °C", "at_275_°C_where_the_cycles_give_no_growth": {"left_on_each_nm2": {"Al*": 9.9, "C2H2*": 4.6, "C2*": 0.54, "C*": 0.53}, "most_limiting_step": "ZrF* → Zr* + F*, in the dose and purge of ZrF4. Its barrier on the bare face is 1.42 eV. Made ten times faster both ways, it raises the growth a few cycles later from 0.088 to 0.3, the most of 16 tried that pile up no residue. It makes a bare adatom, which real growth may not need."}}, "r²SCAN+rVV10": {"°C": [100, 150, 200, 250, 300, 350, 400], "Zr in a cycle": [0, 0, 0.013, 0.024, 0.11, 1.1, 2.0], "Al in a cycle": [-0.012, 0, 0.03, 0.083, 1.1, 10, 89], "Zr from the precursor alone": [0, 0, 0, 0, 0, 0, 0], "atoms from Al(CH3)3 alone, in one dose after a long exposure of the clean face": [0, 0, 0, 0.05, 0.96, 11, 91], "still_changing_in_the_last_cycle": "100 and 225 °C", "at_300_°C_where_the_cycles_give_no_growth": {"left_on_each_nm2": {"Al*": 6.2, "C2H2*": 6.2, "Al(CH3)*": 1.4, "C*": 0.53}, "most_limiting_step": "C2H2* → C2H2(g), in the dose and purge of ZrF4. Its barrier on the bare face is 2.78 eV. Made ten times faster both ways, it raises the growth a few cycles later from 0.11 to 0.65, the most of 17 tried that pile up no residue."}}, "optB88-vdW": {"°C": [100, 150, 200, 250, 300, 350, 400], "Zr in a cycle": [0, 0.0052, 0, 0.058, 0.32, 1.4, 3.9], "Al in a cycle": [0, 0, 0.022, 0.17, 0.95, 4.3, 34], "Zr from the precursor alone": [0, 0, 0, 0, 0, 0, 0], "atoms from Al(CH3)3 alone, in one dose after a long exposure of the clean face": [0, 0, 0, 0.031, 0.48, 5.1, 40], "still_changing_in_the_last_cycle": "50 and 225 °C", "at_250_°C_where_the_cycles_give_no_growth": {"left_on_each_nm2": {"C*": 3.6, "C2H2*": 2.5, "CH2*": 1.9, "Al*": 1.7}, "most_limiting_step": "C2H2* → C2H2(g), in the dose and purge of ZrF4. Its barrier on the bare face is 2.47 eV. Made ten times faster both ways, it raises the growth a few cycles later from 0.058 to 0.52, the most of 18 tried that pile up no residue."}}, "RPBE": {"°C": [100, 150, 200, 250, 300, 350, 400], "Zr in a cycle": [0, 0, 0, 0.021, 0.28, 1.8, 4.0], "Al in a cycle": [-0.017, 0, 0, 0.063, 0.85, 5.7, 42], "Zr from the precursor alone": [0, 0, 0, 0, 0, 0, -0.0086], "atoms from Al(CH3)3 alone, in one dose after a long exposure of the clean face": [0, 0, 0, 0.062, 0.84, 7.3, 49], "still_changing_in_the_last_cycle": "100 °C", "where_the_film_loses_almost_only_Al,_which_can't_last": "50 to 75 °C", "at_275_°C_where_the_cycles_give_no_growth": {"left_on_each_nm2": {"Al*": 2.1, "CH2*": 0.78, "CH*": 0.25, "ZrF*": 0.14}, "most_limiting_step": "CH3* → CH2* + H*, in the dose and purge of Al(CH3)3. Its barrier on the bare face is 1.44 eV. Made ten times faster both ways, it raises the growth a few cycles later from 0.082 to 0.19, the most of 14 tried that pile up no residue."}}, "rev-vdW-DF2, if every adsorbate crowds every other": {"50 °C": "no growth of ZrAl3", "75 °C": "no growth of ZrAl3, with solid ZrC favoured", "100 to 150 °C": "no growth of ZrAl3", "175 to 225 °C": "no growth of ZrAl3, with solid ZrC favoured", "250 to 275 °C": "no growth of ZrAl3, with solid C favoured", "300 °C": "no growth of ZrAl3, with solid C favoured; the co-reactant by itself, from the clean face, goes on depositing its own metal", "325 to 375 °C": "growth, with solid C favoured; the co-reactant by itself, from the clean face, goes on depositing its own metal", "400 °C": "growth, off the film's composition, with solid C favoured; a dose converts or removes nearly all of the main solid within reach, so the amounts may depend on that assumed depth; the co-reactant by itself, from the clean face, goes on depositing its own metal", "425 to 650 °C": "the cycles deposit an excess of the co-reactant's metal, off the film's composition, with solid C favoured; a dose converts or removes nearly all of the main solid within reach, so the amounts may depend on that assumed depth; the co-reactant by itself, from the clean face, goes on depositing its own metal"}, "rev-vdW-DF2, if a metal atom can join or leave the film with one halogen, as at a kink": {"50 to 225 °C": "no growth of ZrAl3, with solid ZrC favoured", "250 °C": "self-limited growth, with solid ZrC favoured", "275 °C": "growth, with solid ZrC favoured; a dose converts or removes nearly all of the main solid within reach, so the amounts may depend on that assumed depth; the co-reactant by itself, from the clean face, goes on depositing its own metal", "300 to 325 °C": "growth, with solid C favoured; a dose converts or removes nearly all of the main solid within reach, so the amounts may depend on that assumed depth; the co-reactant by itself, from the clean face, goes on depositing its own metal", "350 °C": "growth, with solid C favoured; the co-reactant by itself, from the clean face, goes on depositing its own metal", "375 °C": "growth, off the film's composition, with solid C favoured; a dose converts or removes nearly all of the main solid within reach, so the amounts may depend on that assumed depth; the co-reactant by itself, from the clean face, goes on depositing its own metal", "400 to 650 °C": "the cycles deposit an excess of the co-reactant's metal, off the film's composition, with solid C favoured; a dose converts or removes nearly all of the main solid within reach, so the amounts may depend on that assumed depth; the co-reactant by itself, from the clean face, goes on depositing its own metal"}}, "one_simulated_cycle": {"about": "Only the largest amounts are given.", "doses": [{"dose": "ZrF4", "gases_given_off_less_taken_up": {"H2(g)": 0.57, "C2H2(g)": 0.55, "AlF(g)": 0.41, "ZrF4(g)": -0.25, "Al(CH3)F2(g)": 0.1, "Al(CH3)2F(g)": 0.02}, "left_after_its_purge": {"Al*": 10, "C2H2*": 2.6, "C2*": 1.4, "C*": 1.3, "CH2*": 0.22, "AlF3*": 0.084}, "change_in_solids": {"Al(s)": -1.2, "ZrAl3(s)": 0.25}}, {"dose": "Al(CH3)3", "gases_given_off_less_taken_up": {"H2(g)": 4.6, "Al(CH3)3(g)": -2.1, "C2H2(g)": 2.0, "Al(CH3)2F(g)": 0.37, "CH3(g)": 0.075, "CH4(g)": 0.013}, "left_after_its_purge": {"Al*": 10, "C2H2*": 3.7, "C2*": 1.0, "C*": 0.95, "CH2*": 0.25, "Al(CH3)*": 0.14}, "change_in_solids": {"Al(s)": 1.6}}]}, "simulated_window_up_to_400_°C": {"rev-vdW-DF2": "none", "r²SCAN+rVV10": "none", "optB88-vdW": "none", "RPBE": "none", "agreement": "No functional has one.", "rev-vdW-DF2, if every adsorbate crowds every other": "none", "rev-vdW-DF2, if a metal atom can join or leave the film with one halogen, as at a kink": "none", "self-limited growth, without the window's other conditions": {"rev-vdW-DF2": "none", "r²SCAN+rVV10": "none", "optB88-vdW": "275 °C", "RPBE": "none"}}}